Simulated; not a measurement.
{"title": "The residual resistivity of Rh (fcc) with Sb on sites of Rh, 2.9 for each 100 of all its sites", "composition, at.%": {"Rh": 97.1, "Sb": 2.9}, "the perfect crystal": "Rh (fcc), Fm-3m (225)", "series": ["The residual resistivity of Rh (fcc) with Sb on sites of Rh", "The residual resistivity of Rh (fcc) with defects, about 3 for each 100 of all the crystal's sites", "The residual resistivity of metals with Sb on sites of the host, about 3 for each 100 of all the crystal's sites"], "method": "The Kubo–Greenwood formula, summed by our own script on the levels and velocities of plane-wave PAW DFT in VASP 6.6.1, in r²SCAN, PBEsol and LDA, all on structures that PBEsol relaxed at 400 eV on 2×2×2 k-points. Each method has one self-consistent run on each cell, on 8 other inequivalent k-points, at 400 eV, with a Gaussian smearing of 0.1 eV and the PBE PAW datasets Rh and Sb. The runs have no spin, and no moments were tried. A periodic cell conducts perfectly by itself, so each one's conductivity, as a mean over directions, was summed with an added scattering rate η of 0.1 to 0.5 eV (a Lorentzian's half width), and fitted to 1/(ρ + aη) + cη. The result is the cells' mean ρ, and the extrapolation is our own. The atoms are at rest, so it leaves out phonons, as well as grain boundaries, surfaces, spin–orbit coupling and localisation beyond the cell.", "structures found by": "Three supercells of different shapes each had 208 Rh sites. In each, 6 random Rh atoms were replaced by Sb. Each cell was shaken and relaxed on the learned potential PET-MAD, and PBEsol then relaxed its atoms and its cell. The disorder is frozen in, and wasn't annealed. We didn't calculate whether the crystal would hold so much, or would hold it in this form, so a real film may instead have other defects, clusters or a second phase.", "our tests": "We compared about 680 of our results with about 3 defects for each 100 sites, in PBEsol, with the dilute limit by another method and program, which they needn't match exactly. In hosts with ample carriers, about 530 defects with no spin gave a median of 0.99 times that limit, with four fifths between 0.78 and 1.22 times, and all between 0.3 and 2.5. Another 70 weak scatterers, whose limit is under 5 µΩ·cm, gave 0.8 to 2.3 times, and 34 that were run with spin 0.2 to 1.9. In semimetals and other hosts with few carriers, 46 gave 0.1 to 3.3 times. That leaves out the cases that we call unresolved and ten whose guests lay in another place, and no larger amount was compared. The functionals share these errors, so their spread is no bound on them.", "lab check": "This method narrowly passed its lab check on crystals. r²SCAN (or PBEsol, for three with moments) was off by a factor of 1.32 on average, where our limit for passing is 1.35, against the measured residual resistivities of 21 crystals with 2 to 26% of vacancies or solutes. It gave 0.6 to 1.3 times the measured value, but 3.5 times for one nitride whose perfect crystal is unstable. It put in the right order all ten pairs that differ only in amount, and whose measured values differ by over 20%. None had interstitials or exchanged atoms, and none was of NiAl, TiN, Ru, Mo, Rh or Ir.", "results": {"r²SCAN": {"the residual resistivity, in µΩ·cm": 10.6, "the same from each cell alone, µΩ·cm": [10, 10.6, 11.3], "the same from η of 0.2 to 0.6 eV, µΩ·cm": 11.2, "the same for the perfect crystal, which should give zero, µΩ·cm": 0.3, "states at the Fermi level, per eV and atom": 1.2, "the perfect crystal's states there": 1.1}, "PBEsol": {"the residual resistivity, in µΩ·cm": 10.9, "the same from each cell alone, µΩ·cm": [10.0, 11.1, 11.5], "the same from η of 0.2 to 0.6 eV, µΩ·cm": 11.6, "the same for the perfect crystal, which should give zero, µΩ·cm": 0.3, "states at the Fermi level, per eV and atom": 1.2, "the perfect crystal's states there": 1.2}, "LDA": {"the residual resistivity, in µΩ·cm": 10.9, "the same from each cell alone, µΩ·cm": [10.0, 11.1, 11.5], "the same from η of 0.2 to 0.6 eV, µΩ·cm": 11.5, "the same for the perfect crystal, which should give zero, µΩ·cm": 0.3, "states at the Fermi level, per eV and atom": 1.2, "the perfect crystal's states there": 1.2}}, "the methods' range, as % of their mean": 3, "the resistivity over the number of defects for each 100 of all the sites, µΩ·cm": {"r²SCAN": 3.7, "PBEsol": 3.8, "LDA": 3.8}, "each element's rough share of the states at the Fermi level within the atoms' spheres, in r²SCAN, %": {"Rh": 100, "Sb": 0}, "the relaxed cells, in PBEsol": {"density, g/cm³": 12.6, "the perfect crystal's density, g/cm³": 12.7, "swelling over the perfect crystal with as many sites, % by volume (unsure by 0.5 points or more)": 1.3, "the largest principal strain of any cell against the perfect crystal, at equal volumes, % (unsure by up to 2 points)": 0.2, "rms move of the atoms from their sites, Å": 0.04, "shortest and typical distance from an atom of the first element to the nearest of the second, Å": {"Sb–Sb": [3.01, 4.2], "Sb–Rh": [2.6, 2.68], "Rh–Rh": [2.61, 2.65]}}, "the first cell": {"vectors, Å": [[3.788, -9.484, 9.484], [3.784, -7.588, -11.38], [13.245, 5.688, 0.002]], "atoms, Å": [["Rh", 17.06, -3.77, -9.48], ["Rh", 17.06, -5.71, -7.54], ["Rh", 17.03, -7.6, -5.68], ["Rh", 15.15, -11.36, -3.79], ["Rh", 17.04, -9.48, -3.79], ["Rh", 18.92, -7.59, -3.78], ["Rh", 15.16, -13.2, -1.86], ["Rh", 17.05, -11.36, -1.89], ["Rh", 18.93, -9.48, -1.89], ["Rh", 11.37, -5.67, -9.46], ["Rh", 13.22, -3.75, -9.47], ["Rh", 15.14, -1.89, -9.48], ["Rh", 9.5, -9.5, -7.53], ["Rh", 11.36, -7.59, -7.56], ["Rh", 13.22, -5.69, -7.55], ["Rh", 15.15, -3.78, -7.57], ["Rh", 9.47, -11.38, -5.68], ["Rh", 11.37, -9.48, -5.67], ["Rh", 13.24, -7.59, -5.68], ["Rh", 15.13, -5.7, -5.68], ["Rh", 17.02, -3.8, -5.66], ["Rh", 9.46, -13.26, -3.79], ["Rh", 11.35, -11.36, -3.79], ["Rh", 13.25, -9.48, -3.79], ["Rh", 15.14, -7.59, -3.79], ["Rh", 17.03, -5.7, -3.78], ["Rh", 9.4, -15.1, -1.9], ["Rh", 11.36, -13.25, -1.89], ["Rh", 13.25, -11.37, -1.89], ["Rh", 15.14, -9.48, -1.9], ["Rh", 17.03, -7.59, -1.89], ["Rh", 15.14, -11.34, 0.02], ["Rh", 17.04, -9.48, 0.0], ["Rh", 18.92, -7.58, 0.01], ["Rh", 5.66, -7.55, -9.46], ["Rh", 7.57, -5.62, -9.4], ["Rh", 9.48, -3.77, -9.46], ["Rh", 5.64, -9.49, -7.53], ["Rh", 7.58, -7.56, -7.54], ["Rh", 9.48, -5.68, -7.57], ["Rh", 11.36, -3.78, -7.58], ["Rh", 13.24, -1.89, -7.58], ["Rh", 15.13, 0.0, -7.59], ["Rh", 5.68, -11.4, -5.66], ["Rh", 7.57, -9.49, -5.68], ["Rh", 9.47, -7.59, -5.67], ["Rh", 11.34, -5.69, -5.67], ["Rh", 13.24, -3.8, -5.69], ["Rh", 15.14, -1.91, -5.7], ["Rh", 7.57, -11.38, -3.79], ["Rh", 9.47, -9.49, -3.79], ["Rh", 11.36, -7.59, -3.78], ["Rh", 13.25, -5.7, -3.79], ["Rh", 15.14, -3.8, -3.79], ["Rh", 7.55, -13.24, -1.89], ["Rh", 9.46, -11.38, -1.89], ["Rh", 11.36, -9.48, -1.89], ["Rh", 13.25, -7.59, -1.89], ["Rh", 15.14, -5.69, -1.89], ["Rh", 17.03, -3.8, -1.89], ["Rh", 7.56, -15.15, 0.01], ["Rh", 9.46, -13.25, 0.01], ["Rh", 11.36, -11.37, 0.0], ["Rh", 13.25, -9.48, 0.0], ["Rh", 15.14, -7.58, -0.01], ["Rh", 17.03, -5.7, -0.01], ["Rh", 13.25, -11.37, 1.9], ["Rh", 15.13, -9.48, 1.88], ["Rh", 17.02, -7.58, 1.89], ["Rh", 3.78, -7.59, -7.58], ["Rh", 5.69, -5.68, -7.59], ["Rh", 7.58, -3.76, -7.56], ["Rh", 5.68, -7.6, -5.69], ["Rh", 7.57, -5.68, -5.68], ["Rh", 9.47, -3.8, -5.69], ["Rh", 11.35, -1.9, -5.69], ["Rh", 13.21, 0.0, -5.72], ["Rh", 5.69, -9.5, -3.79], ["Rh", 7.57, -7.6, -3.79], ["Rh", 9.47, -5.7, -3.79], ["Rh", 11.34, -3.82, -3.79], ["Rh", 13.21, -1.94, -3.79], ["Rh", 5.68, -11.38, -1.89], ["Rh", 7.58, -9.49, -1.89], ["Rh", 9.46, -7.59, -1.9], ["Rh", 11.35, -5.7, -1.89], ["Rh", 13.24, -3.81, -1.89], ["Rh", 15.13, -1.94, -1.86], ["Rh", 7.57, -11.37, 0.0], ["Rh", 9.47, -9.49, 0.0], ["Rh", 11.35, -7.59, 0.0], ["Rh", 13.24, -5.7, 0.0], ["Rh", 15.13, -3.82, 0.01], ["Rh", 7.57, -13.27, 1.89], ["Rh", 9.46, -11.37, 1.89], ["Rh", 11.36, -9.48, 1.89], ["Rh", 13.24, -7.58, 1.89], ["Rh", 15.14, -5.69, 1.89], ["Rh", 17.02, -3.79, 1.89], ["Rh", 13.26, -9.48, 3.78], ["Rh", 15.14, -7.58, 3.77], ["Rh", 17.01, -5.69, 3.77], ["Rh", 3.82, -5.71, -5.75], ["Rh", 5.69, -3.8, -5.71], ["Rh", 7.59, -1.91, -5.73], ["Rh", 3.82, -7.62, -3.78], ["Rh", 5.69, -5.71, -3.8], ["Rh", 7.58, -3.81, -3.81], ["Rh", 9.46, -1.91, -3.8], ["Rh", 11.35, -0.01, -3.79], ["Rh", 13.19, 1.92, -3.8], ["Rh", 5.69, -7.6, -1.89], ["Rh", 7.59, -5.72, -1.9], ["Rh", 9.45, -3.81, -1.9], ["Rh", 11.35, -1.94, -1.9], ["Rh", 13.19, -0.03, -1.87], ["Rh", 5.68, -9.49, 0.0], ["Rh", 7.58, -7.6, 0.0], ["Rh", 9.46, -5.7, 0.0], ["Rh", 11.35, -3.81, 0.0], ["Rh", 13.23, -1.93, 0.0], ["Rh", 15.12, -0.04, 0.0], ["Rh", 5.67, -11.36, 1.88], ["Rh", 7.57, -9.48, 1.89], ["Rh", 9.47, -7.59, 1.89], ["Rh", 11.36, -5.69, 1.89], ["Rh", 13.24, -3.8, 1.9], ["Rh", 15.14, -1.93, 1.9], ["Rh", 7.57, -11.37, 3.78], ["Rh", 9.47, -9.48, 3.77], ["Rh", 11.36, -7.58, 3.79], ["Rh", 13.25, -5.69, 3.79], ["Rh", 15.14, -3.8, 3.79], ["Rh", 13.28, -7.58, 5.66], ["Rh", 15.13, -5.66, 5.69], ["Rh", 17.02, -3.79, 5.67], ["Rh", 5.67, -13.25, 3.74], ["Rh", 3.82, -3.84, -3.87], ["Rh", 5.73, -1.9, -3.85], ["Rh", 7.59, -0.03, -3.85], ["Rh", 3.82, -5.72, -1.88], ["Rh", 5.73, -3.85, -1.9], ["Rh", 7.57, -1.91, -1.91], ["Rh", 9.48, -0.04, -1.9], ["Rh", 11.34, 1.9, -1.9], ["Rh", 13.24, 3.8, -1.9], ["Rh", 3.79, -7.6, 0.0], ["Rh", 5.7, -5.72, 0.01], ["Rh", 7.58, -3.81, 0.0], ["Rh", 9.45, -1.92, 0.0], ["Rh", 11.33, -0.04, 0.0], ["Rh", 13.25, 1.89, -0.02], ["Rh", 5.68, -7.6, 1.9], ["Rh", 7.59, -5.72, 1.89], ["Rh", 9.46, -3.8, 1.9], ["Rh", 11.35, -1.91, 1.9], ["Rh", 13.25, -0.06, 1.9], ["Rh", 5.67, -9.49, 3.78], ["Rh", 7.56, -7.58, 3.77], ["Rh", 9.47, -5.68, 3.78], ["Rh", 11.35, -3.78, 3.78], ["Rh", 13.25, -1.91, 3.8], ["Rh", 15.13, -0.03, 3.81], ["Rh", 5.63, -11.39, 5.63], ["Rh", 7.56, -9.46, 5.64], ["Rh", 9.44, -7.58, 5.64], ["Rh", 11.36, -5.65, 5.66], ["Rh", 13.25, -3.79, 5.69], ["Rh", 15.13, -1.9, 5.69], ["Rh", 13.27, -5.65, 7.59], ["Rh", 15.16, -3.76, 7.58], ["Rh", 1.85, -3.83, -1.88], ["Rh", 5.67, -0.03, -1.93], ["Rh", 3.78, -3.89, 0.01], ["Rh", 5.66, -1.9, 0.01], ["Rh", 7.56, -0.04, 0.03], ["Rh", 9.45, 1.9, 0.0], ["Rh", 11.36, 3.83, -0.03], ["Rh", 3.78, -5.72, 1.91], ["Rh", 5.72, -3.85, 1.91], ["Rh", 7.56, -1.93, 1.92], ["Rh", 9.43, -0.04, 1.91], ["Rh", 3.79, -7.59, 3.79], ["Rh", 5.68, -5.7, 3.8], ["Rh", 7.58, -3.81, 3.8], ["Rh", 9.45, -1.9, 3.8], ["Rh", 11.35, -0.04, 3.83], ["Rh", 5.68, -7.58, 5.68], ["Rh", 7.57, -5.66, 5.66], ["Rh", 9.47, -3.79, 5.69], ["Rh", 11.35, -1.91, 5.71], ["Rh", 5.65, -9.46, 7.56], ["Rh", 7.57, -7.52, 7.52], ["Rh", 9.44, -5.63, 7.58], ["Rh", 1.93, -1.85, 0.01], ["Rh", 5.73, 1.98, 0.03], ["Rh", 1.85, -3.85, 1.9], ["Rh", 5.71, 0.02, 1.93], ["Rh", 3.78, -3.87, 3.86], ["Rh", 3.79, -5.72, 5.72], ["Rh", 3.78, -7.57, 7.58], ["Rh", 7.58, -17.06, -1.9], ["Sb", 15.12, -0.01, -3.8], ["Sb", 11.35, -7.59, 7.57], ["Sb", 3.78, -2.02, -2.02], ["Sb", 11.35, 1.9, 1.92], ["Sb", 3.79, 0.24, 0.0], ["Sb", 3.79, -2.02, 2.02]]}, "run_times": ["relaxations with the learned potential PET-MAD, and not DFT, 4 runs (208 atoms): 37 to 40 s each on 4 vCPUs (AMD EPYC).", "PBEsol relaxation, in VASP, 4 runs (208 atoms): 1,520 to 2,474 s each on 32 vCPUs (AMD EPYC, Intel Xeon).", "r²SCAN single point with optical matrix elements, in VASP, 6 runs (208 atoms): 2,583 to 6,507 s each on 32 vCPUs (AMD EPYC).", "PBEsol single point with optical matrix elements, in VASP, 6 runs (208 atoms): 1,540 to 5,102 s each on 32 vCPUs (AMD EPYC, Intel Xeon).", "LDA single point with optical matrix elements, in VASP, 6 runs (208 atoms): 1,987 to 4,314 s each on 32 vCPUs (AMD EPYC)."]}